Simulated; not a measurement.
{"formula": "Co7Ir", "space_group": "Fm-3m", "property": "magnetic moments under pressure", "method": {"name": "r²SCAN, from cells of slightly less and more volume with the shape and atoms relaxed, at 0 K", "program": "dft", "known_error": "In our tests of r²SCAN on three strongly magnetic metals, the net moment's fall with pressure was within 12% of the measured one in two of them, but three times too small in YFe₂, and in 29 crystals whose d ln m/d ln V was 1 or more, another meta-GGA found no magnetic order in half, and typically differed by a factor of two in the rest."}, "notes": ["The values leave out spin–orbit coupling.", "The remaining notes are on the crystal's structure and ground state.", "r²SCAN puts the magnetic metals Cr, Fe and Co too low in energy beside many of their compounds, so one that has been made can seem unstable, most of all where that element is among its competing phases.", "The magnetic orders were compared without spin–orbit coupling, which is strong on Ir, and can change which is lowest.", "r²SCAN can give a metal moments that are too large, or that the real one lacks, and can choose the wrong order."], "structure": {"cell": {"a": 7.168}, "sites": [["Co", "4a", 0, 0, 0], ["Co", "24d", 0, 0.25, 0.25], ["Ir", "4b", 0.5, 0.5, 0.5]], "relaxed_in": "r²SCAN", "starting_structure": "a calculated one from the Alexandria database"}, "values": {"log_moment_slope_with_log_volume": 0.57, "hydrostatic_bulk_modulus_GPa": 209}, "ground_state": {"method": "r²SCAN", "program": "dft", "energy_above_hull_meV_per_atom": 12, "magnetic_order": "ferromagnetic"}, "notes_on_the_results": {"notes": ["With 2% less and more volume (steps of 0.02 in ln V), and the shape and atoms relaxed, in the same magnetic order, the pressure changes by +4.35 and −4.00 GPa, which is a bulk modulus of 209 GPa.", "The integral of the spin density's size, which is 1.98 μB per atom, changes by −1.15% when squeezed and by +1.14% when stretched, so d ln m/d ln V is 0.57. The net moment changes by −0.177 and +0.177 μB per formula unit."]}, "run_times": {"this_property": ["r²SCAN relaxation in a fixed cell, 3 runs (8 atoms, 1,024 k-points, spin-polarised, 1 step): 8 to 9 s each on 16 vCPUs (AMD EPYC), summing to 25 s."]}}